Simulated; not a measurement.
{"formula": "Ni2O(SO4)", "space_group": "C2/m", "property": "refractive index and optical absorption", "method": {"name": "r²SCAN+U by independent particles, moved to HSE06's gap, without excitons, local fields, phonons or spin–orbit coupling", "program": "dft", "known_error": "We have no test on magnets, and in our tests on 54 other crystals with direct gaps over 1.2 eV, it missed the refractive index measured below the gap by 3% on average."}, "notes": ["In a magnet one shift for all transitions is crude, and those within an ion's own shell, which colour many such crystals, are missing.", "The onsets share the error of HSE06's gap. In our tests on 44 magnetic insulators of 3d metals, HSE06 missed the measured gap, mostly an edge of absorption, by 0.7 eV on average, and was usually too wide.", "The remaining notes are on the crystal's structure and ground state.", "In our tests on oxides of divalent Mn or Ni, the gap in r²SCAN with a U was mostly too narrow, by up to 1.8 eV.", "r²SCAN+U can choose the wrong magnetic order, or give one to a crystal that really has none."], "structure": {"cell": {"a": 9.382, "b": 6.318, "c": 7.553, "beta": 119.96}, "sites": [["Ni", "4e", 0.25, 0.25, 0], ["Ni", "4i", 0.0617, 0, 0.217], ["S", "4i", 0.386, 0, 0.7012], ["O", "4i", 0.1545, 0, 0.0391], ["O", "4i", 0.2799, 0, 0.4807], ["O", "4i", 0.2894, 0, 0.8085], ["O", "8j", -0.0044, 0.3103, 0.7651]], "relaxed_in": "r²SCAN+U (U = 2.4 eV on Ni)", "starting_structure": "a calculated one from the Open Quantum Materials Database"}, "values": {"refractive_index_at_long_wavelengths": 1.73, "electronic_permittivity": 3.0, "refractive_index_at_589_nm": 1.76, "refractive_index_at_589_nm_by_polarisation": {"at 8° from c": 1.74, "nearly perpendicular to the bc plane": 1.76, "along b": 1.76}, "birefringence_at_long_wavelengths": 0.021, "birefringence_at_589_nm": 0.02, "abbe_number": 44, "onset_of_direct_absorption_at_1_per_μm_eV": 4.77, "onset_above_band_gap_eV": 0.78, "onset_of_direct_absorption_at_10_per_μm_eV": 5.31, "direct_absorption_at_589_nm_per_μm": 0, "efficiency_of_an_ideal_solar_cell_0.5_μm_thick_by_direct_absorption_percent": 0.0}, "ground_state": {"method": "r²SCAN+U", "program": "dft", "energy_above_hull_meV_per_atom": 68, "magnetic_order": "antiferromagnetic"}, "notes_on_the_results": {"notes": ["Every transition is moved up by 1.24 eV, which makes the least direct gap 3.99 eV, as in HSE06. That is also its band gap.", "The transition across r²SCAN+U's least direct gap is forbidden or nearly so: its Kane energy 2|p|²/m is under 0.01 eV. No transition at that point up to 3.0 eV higher has a mean Kane energy of 1 eV.", "Direct absorption that is under 1 per μm, but can still matter in a thick piece, begins at the least direct gap of 3.99 eV.", "Some polarisation reaches 1 per μm at 4.66 eV, and at 4.98 eV all of them do, a spread of 0.31 eV. The first polarisation lies perpendicular to the ab plane and the last along b, 90° apart.", "Up to 11 eV, the mean ε₂, smoothed, has a peak of 1.4 at 5.9 eV."]}, "run_times": {"this_property": ["HSE06 single point with band energies (32 atoms, 30 k-points, bands at 5 k-points, spin-polarised): 1.8 min on 16 vCPUs (Intel Xeon).", "r²SCAN+U single point with independent-particle optics, 2 runs (32 atoms, 120 k-points, spin-polarised): 2.1 min (1 k-point for the optics, 88 empty bands) and 40 min (128 empty bands) on 16 vCPUs (AMD EPYC).", "Together these used 12 vCPU-hours."]}}